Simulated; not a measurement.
{"conductor": "TaC (rock salt)", "boundary": "Σ43 (335)[1-10] symmetric tilt boundary", "disorientation_deg": 60.8, "series": ["The resistance of grain boundaries in TaC (rock salt): symmetric tilt about [1-10]", "The resistance of the Σ43 (335)[1-10] symmetric tilt boundary in cubic conductors"], "method": "Landauer transmission at zero bias between two semi-infinite perfect crystals, from plane-wave PAW DFT in our DFT code, in r²SCAN, PBEsol, LAK (the meta-GGA of Lebeda, Aschebrock and Kümmel) and PBEsol+SOC (with spin–orbit coupling), all on one structure. The junction's potential comes from a slab of 143 atoms, with about 15 Å or more of each crystal, k-points that span 57 Å or more, Fermi–Dirac occupations at 300 K and no search for lower electronic states. Each crystal's potential comes from a bulk run of its own. The plane waves fade out smoothly around 390 eV in r²SCAN, 390 eV in PBEsol, 570 eV in LAK and 390 eV in PBEsol+SOC. The conductance per area, G, is averaged over the electrons' energies at 300 K, with the atoms at rest, and is summed over 472 inequivalent k-points in r²SCAN, which the program refined. With G₁ and G₂ the perfect crystals' ballistic conductances, the specific resistance is 1/G − (1/G₁ + 1/G₂)/2, a formula that takes the arriving electrons' directions to be randomised. 1 fΩ m² is 10⁻¹⁵ Ω m². In r²SCAN, PBEsol, LAK and PBEsol+SOC we left out the program's second self-consistent run, at 300 K and on refined k-points.", "structure_found_by": "The clean boundary is flat, ordered and at 0 K. 1,247 trials on interatomic potentials, ranked by the learned potential PET-MAD, proposed its forms, at the crystal's own composition. r²SCAN relaxed the best in a periodic bicrystal, whose boundaries are about 12 Å apart, and this is the lowest that ended soundly, or the simplest that ties with it. It was then set between two perfect crystals at r²SCAN's lattice, which were held at the offset of that bicrystal's grains, and r²SCAN relaxed the 19 Å between them again, in a slab with about 7 Å or more of each.", "tests": "On 15 ordered grain boundaries in 11 conductors, 25 Å of each crystal in the slab changed the resistance by at most 0.5%. Relaxing a region about 10 Å thicker around each of those boundaries changed its resistance by at most 2%. As a second code, SIESTA with TBtrans repeated 200 of our smaller ordered boundaries in PBEsol, on the same structures and by the same formula. Of those, 95 had a guest, and 183 were drawn at random. It gave no result on 2 more. Our DFT code's whole resistance differed from SIESTA's by a median 1.3%, and by at most 20%.", "lab_check": "We found no usable measurement of the resistance of a boundary or fault in such a compound. On elemental metals' clean boundaries this method missed its lab check, as in earlier studies, since real polycrystals resisted up to several times as much.", "doubts": ["Some of these results are doubtful; see the notes after them."], "results": {"r²SCAN": {"specific_resistance_fOhm_m2": 1.14, "conductance_per_fOhm_m2": 0.4922, "perfect_crystal's_ballistic_conductance_per_fOhm_m2": 1.13, "percent_of_channels_reflected": 56.3, "program's_estimate_of_the_k_sum's_error_in_the_conductance_percent": 0.8}, "PBEsol": {"specific_resistance_fOhm_m2": 1.12, "conductance_per_fOhm_m2": 0.4978, "perfect_crystal's_ballistic_conductance_per_fOhm_m2": 1.12, "percent_of_channels_reflected": 55.6, "program's_estimate_of_the_k_sum's_error_in_the_conductance_percent": 0.8}, "LAK": {"specific_resistance_fOhm_m2": 1.16, "conductance_per_fOhm_m2": 0.4895, "perfect_crystal's_ballistic_conductance_per_fOhm_m2": 1.13, "percent_of_channels_reflected": 56.6, "program's_estimate_of_the_k_sum's_error_in_the_conductance_percent": 0.8}, "PBEsol+SOC": {"specific_resistance_fOhm_m2": 1.13, "conductance_per_fOhm_m2": 0.4945, "perfect_crystal's_ballistic_conductance_per_fOhm_m2": 1.12, "percent_of_channels_reflected": 55.8, "program's_estimate_of_the_k_sum's_error_in_the_conductance_percent": 0.9}}, "range_across_methods_as_percent_of_their_mean": 3.5, "resistivity_that_one_such_boundary_across_a_line_every_10_nm_would_add_uOhm_cm": {"r²SCAN": 11.4, "PBEsol": 11.2, "LAK": 11.6, "PBEsol+SOC": 11.3}, "copper_calculated_likewise": {"boundary": "Σ5 (210)[001] symmetric tilt boundary", "specific_resistance_fOhm_m2": {"r²SCAN": 0.142, "PBEsol": 0.14, "LAK": 0.146}, "this_boundary's_over_that": {"r²SCAN": 8.0, "PBEsol": 8.0, "LAK": 7.9}}, "the_boundary": {"about": "In r²SCAN, for the clean boundary in the periodic bicrystal. A bond joins unlike atoms within 2.79 Å. An atom is disturbed if its neighbours lie, as a root mean square, over a tenth of the shortest bond from their places in either grain.", "lattice_constants_A": [4.462, 4.462, 4.462], "energy_J_m2": 2.182, "excess_volume_A3_per_A2": 0.21, "repeat's_area_A2": 32.6, "the_boundary's_plane_is": "a mirror", "disturbed_atoms_per_nm2": 39.8, "net_bonds_missing_per_nm2": 6.1, "shortest_distances_A": {"bicrystal": {"C–C": 1.54, "C–Ta": 2.09, "Ta–Ta": 2.69}, "bulk": {"C–C": 3.16, "C–Ta": 2.23, "Ta–Ta": 3.16}}}, "its_electrons": {"method": "r²SCAN", "percent_reflected_at_0.15_eV_below_the_Fermi_level_at_it_and_0.15_eV_above": [55, 56, 57], "least_and_most_Bader_charge_e": {"between_the_crystals": {"Ta": [1.57, 2.04], "C": [-2.05, -1.43]}, "in_the_lower_crystal": {"Ta": 2.01, "C": -2.01}}}, "structure": {"repeat_in_the_plane_A": [[3.155, 0.0, 0.0], [-1.5775, 10.3444, 0.0]], "lower_crystal": {"fills_the_heights_below_A": 2.998, "vectors_A": [[-3.155, 0.0, 0.0], [-1.5775, -10.3444, 0.0], [-1.5775, -2.6462, 0.6804]], "atoms_A": [["Ta", 0.0, -0.962, 2.488], ["C", 0.0, 0.0, 6.23]]}, "atoms_between_A": [["Ta", 0.0, 6.741, 3.173], ["C", 1.578, 0.243, 3.512], ["Ta", 1.578, 4.095, 3.866], ["C", 1.578, 7.952, 4.185], ["Ta", 0.0, 1.464, 4.52], ["C", 0.0, 5.286, 4.878], ["Ta", 0.0, 9.147, 5.202], ["C", 1.578, 2.64, 5.56], ["Ta", 1.578, 6.501, 5.851], ["C", 0.0, 0.002, 6.238], ["Ta", 0.0, 3.832, 6.595], ["C", 0.0, 7.713, 6.898], ["Ta", 1.578, 1.208, 7.256], ["C", 1.578, 5.048, 7.578], ["Ta", 1.578, 8.9, 7.986], ["C", 0.0, 2.409, 8.285], ["Ta", 0.0, 6.268, 8.555], ["C", 0.0, 10.112, 8.984], ["Ta", 1.578, 3.597, 9.375], ["C", 1.578, 7.447, 9.588], ["Ta", 0.0, 0.993, 9.938], ["C", 0.0, 4.751, 10.385], ["Ta", 0.0, 8.564, 10.637], ["C", 1.578, 2.279, 11.038], ["Ta", 1.578, 6.011, 11.119], ["C", 1.578, 9.766, 11.691], ["C", 0.0, 7.08, 12.461], ["Ta", 1.578, 0.726, 12.461], ["Ta", 0.0, 3.321, 12.461], ["C", 1.578, 9.766, 13.231], ["Ta", 1.578, 6.011, 13.803], ["C", 1.578, 2.279, 13.884], ["Ta", 0.0, 8.564, 14.284], ["C", 0.0, 4.751, 14.536], ["Ta", 0.0, 0.993, 14.983], ["C", 1.578, 7.447, 15.333], ["Ta", 1.578, 3.597, 15.547], ["C", 0.0, 10.112, 15.938], ["Ta", 0.0, 6.268, 16.366], ["C", 0.0, 2.409, 16.636], ["Ta", 1.578, 8.9, 16.936], ["C", 1.578, 5.048, 17.343], ["Ta", 1.578, 1.208, 17.665], ["C", 0.0, 7.713, 18.024], ["Ta", 0.0, 3.832, 18.326], ["C", 0.0, 0.002, 18.683], ["Ta", 1.578, 6.501, 19.071], ["C", 1.578, 2.64, 19.361], ["Ta", 0.0, 9.147, 19.719], ["C", 0.0, 5.286, 20.044], ["Ta", 0.0, 1.464, 20.402], ["C", 1.578, 7.952, 20.736], ["Ta", 1.578, 4.095, 21.056], ["C", 1.578, 0.243, 21.41], ["Ta", 0.0, 6.741, 21.749]], "upper_crystal": {"fills_the_heights_above_A": 21.923, "vectors_A": [[3.155, 0.0, 0.0], [1.5775, 10.3444, 0.0], [1.5775, 2.6462, 0.6804]], "atoms_A": [["Ta", 0.0, 0.962, 14.949], ["C", 0.0, 0.0, 18.691]]}}, "notes_on_the_results": {"doubts": ["In the transmission's longer slab r²SCAN leaves a force of 0.16 eV/Å on a relaxed atom."]}, "run_times": ["r²SCAN relaxation between two leads, in our DFT code (97 atoms): 181 s on 32 vCPUs (AMD EPYC).", "r²SCAN transmission in our DFT code (143 atoms): 1,165 s on 32 vCPUs (AMD EPYC).", "PBEsol transmission in our DFT code (143 atoms): 1,131 s on 32 vCPUs (AMD EPYC).", "LAK transmission in our DFT code (143 atoms): 1,770 s on 32 vCPUs (AMD EPYC).", "PBEsol+SOC transmission in our DFT code (143 atoms): 376 s on one H100."]}